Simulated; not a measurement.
{"formula": "Fe2PdCl8", "space_group": "C2/m", "property": "Mössbauer parameters", "of": {"nucleus": "57Fe"}, "method": {"name": "r²SCAN+rVV10", "program": "dft", "known_error": ""}, "notes": ["The parameters are for atoms at rest. Velocities are for the γ ray of 14.41 keV. They are calculated without the U, on the structure and in the magnetic order that r²SCAN+U+rVV10 gave. The splitting has the sign of eQVzz, for the excited level's tabulated quadrupole moment Q of +160 mb (Stone, IAEA, INDC(NDS)-0833, 2021).", "The isomer shift is against α-iron, at room temperature, from the density at the nucleus by a straight line that is fitted to the measured shifts of 37 sites. It puts iron(III) oxides about 0.1 mm/s too high, and high-spin iron(II) salts as much too low. A negative field opposes the moment. The field isn't given as a value for a crystal with a gap, or with O, S, F, Cl or Br, since in high-spin iron(III) salts the functional gives only about 55% of the measured one, and in high-spin iron(II) salts the orbital and dipolar parts, which are left out, can cancel most of it.", "The gradients are those of the magnetic state, whose order, uneven filling of the orbitals or slight distortion can give a site a gradient or an asymmetry that the structure's symmetry forbids.", "The remaining notes are on the crystal's structure and ground state.", "In our tests on five chlorides and bromides, the gap in r²SCAN with a U was up to 1.5 eV too narrow.", "r²SCAN+U+rVV10 can choose the wrong magnetic order, or give one to a crystal that really has none."], "structure": {"cell": {"a": 11.827, "b": 7.208, "c": 6.75, "beta": 93.58}, "sites": [["Fe", "4i", 0.2084, 0, 0.3287], ["Pd", "2a", 0, 0, 0], ["Cl", "4i", 0.1594, 0, 0.6331], ["Cl", "4i", 0.3882, 0, 0.3084], ["Cl", "8j", 0.1171, 0.2282, 0.145]], "relaxed_in": "r²SCAN+U+rVV10 (U = 2.5 eV on Fe)", "starting_structure": "a calculated one, made by putting other elements into a structure from the Materials Project or the Crystallography Open Database and relaxing it with the learned potential PET-OMat"}, "values": {"sites": {"Fe": {"isomer_shift_mm_per_s": 0.3, "quadrupole_splitting_mm_per_s": 1.29, "Vzz_1e21_V_per_m2": 7.12, "asymmetry": 0.75, "Vzz_axis": "along b", "contact_hyperfine_field_T": null, "spin_moment_in_atomic_sphere_μB": 3.73}}}, "ground_state": {"method": "r²SCAN+U+rVV10", "program": "dft", "energy_above_hull_meV_per_atom": 76, "magnetic_order": "antiferromagnetic"}, "notes_on_the_results": {"notes": ["At Fe the calculation gives a contact hyperfine field of −15.7 T.", "By Löwdin's projections, Fe's d orbitals hold 6.08 electrons, and dxy + dx²−y² − (dxz + dyz)/2 − dz² is +0.12, with z along the axis of Vzz. These counts move charge from anions to cations, so they compare only between sites with like neighbours, and to about 0.03 electron. A positive imbalance makes Vzz more positive, but uneven p orbitals, which aren't counted, often outweigh it."]}, "run_times": {"this_property": ["r²SCAN+rVV10 single point, 2 runs (22 atoms, spin-polarised): 10 s (24 k-points) and 11 s (75 k-points) on 16 vCPUs.", "r²SCAN+rVV10 single point with electric field gradients (22 atoms, 75 k-points, spin-polarised): 54 s on 16 vCPUs (Intel Xeon).", "r²SCAN+rVV10 single point (22 atoms, 75 k-points, spin-polarised): 85 s on 16 vCPUs (Intel Xeon).", "Together these used 43 vCPU-minutes."]}}